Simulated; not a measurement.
{"formula": "Ca3ZnO4", "space_group": "Cmmm", "property": "Seebeck coefficient against doping and temperature", "of": {"carriers": "holes"}, "method": {"name": "Boltzmann equation at a constant relaxation time, on HSE06's bands with spin–orbit coupling, as our own script fitted them to its levels and r²SCAN's", "program": "The DFT code and BoltzTraP2 26.3.1", "known_error": "In our only tests with gaps over 1 eV in r²SCAN, on three oxides and TiCoSb, whose gaps reach 2.2 eV, it fell short of all 14 measured coefficients, typically by a third."}, "notes": ["BoltzTraP2 interpolated the bands from 329 k-points that symmetry leaves distinct, and misses further points near the edges by about 1 meV.", "Each mass is that of one parabolic band with as many holes and the same conductivity or Seebeck coefficient.", "The values without an axis are for grains of all orientations side by side.", "While one sign of carrier conducts, the coefficient depends on how the relaxation time changes with energy, and not on its length. The second set of values has scattering in proportion to the density of states, which in doped crystals missed measurements by more, nearly always falling short, and sometimes had the wrong sign.", "Doping only moves the Fermi level in the static crystal's bands, which is crude at 10²¹ per cm³. Phonon drag and polarons are left out, and whether the crystal can be so doped or so heated isn't calculated.", "The remaining notes are on the crystal's structure and ground state.", "The gap in r²SCAN is typically 20 to 30% too narrow, by our tests."], "caution": "Some of these results are doubtful; see the notes after them.", "values": {"net_doping_per_cm3": [1e+18, 1e+19, 1e+20, 1e+21], "seebeck_coefficient_microvolt_per_K": {"300 K": [695, 498, 304, 149], "600 K": [832, 634, 437, 250], "900 K": [885, 687, 489, 294]}, "seebeck_coefficient_with_scattering_by_density_of_states_microvolt_per_K": {"300 K": [623, 424, 228, 49], "600 K": [737, 539, 342, 159], "900 K": [813, 614, 417, 228]}, "seebeck_coefficient_by_axis_microvolt_per_K": {"a": {"300 K": [688, 490, 296, 135], "600 K": [818, 619, 422, 237], "900 K": [879, 681, 483, 289]}, "b": {"300 K": [873, 675, 478, 287], "600 K": [923, 725, 526, 323], "900 K": [927, 728, 530, 328]}, "c": {"300 K": [679, 481, 286, 123], "600 K": [800, 602, 405, 219], "900 K": [861, 663, 465, 271]}}, "conductivity_over_relaxation_time_1e18_per_ohm_m_s": {"300 K": [0.015, 0.15, 1.5, 12], "600 K": [0.0099, 0.099, 0.98, 9.1], "900 K": [0.0079, 0.079, 0.79, 7.6]}, "conductivity_over_relaxation_time_by_axis_1e18_per_ohm_m_s": {"a": {"300 K": [0.015, 0.15, 1.5, 11], "600 K": [0.0089, 0.089, 0.88, 8.0], "900 K": [0.0068, 0.068, 0.68, 6.5]}, "b": {"300 K": [0.0032, 0.032, 0.33, 4.7], "600 K": [0.0064, 0.064, 0.64, 6.9], "900 K": [0.0069, 0.069, 0.69, 7.0]}, "c": {"300 K": [0.028, 0.28, 2.7, 19], "600 K": [0.014, 0.14, 1.4, 12], "900 K": [0.01, 0.1, 1.0, 9.4]}}, "fermi_level_below_the_valence_band_top_eV": {"300 K": [-0.15, -0.09, -0.03, 0.05], "600 K": [-0.37, -0.25, -0.13, -0.01], "900 K": [-0.62, -0.44, -0.26, -0.08]}, "conductivity_mass_in_electron_masses": {"300 K": [1.8, 1.8, 1.9, 2.4], "600 K": [2.9, 2.9, 2.9, 3.1], "900 K": [3.6, 3.6, 3.6, 3.7]}, "seebeck_mass_in_electron_masses": {"300 K": [4.8, 4.8, 4.9, 6.0], "600 K": [6.9, 6.9, 6.9, 7.3], "900 K": [6.9, 6.9, 6.9, 7.0]}, "highest_power_factor_over_relaxation_time_1e10_W_per_m_K2_s": {"300 K": 26, "600 K": 57, "900 K": 66}, "doping_at_that_power_factor_per_cm3": {"300 K": 1e+21, "600 K": 1e+21, "900 K": 1e+21}, "seebeck_coefficient_at_that_power_factor_microvolt_per_K": {"300 K": 149, "600 K": 250, "900 K": 294}, "gap_of_these_bands_eV": 4.67}, "structure": {"cell": {"a": 6.558, "b": 9.385, "c": 3.303}, "sites": [["Ca", "2a", 0, 0, 0], ["Ca", "4f", 0.25, 0.25, 0.5], ["Zn", "2b", 0.5, 0, 0], ["O", "4h", 0.2649, 0, 0.5], ["O", "4i", 0, 0.2513, 0]], "relaxed_in": "r²SCAN", "starting_structure": "a calculated one from the Alexandria database"}, "ground_state": {"method": "r²SCAN", "program": "dft", "energy_above_hull_meV_per_atom": 87, "magnetic_order": "none"}, "notes_on_the_results": {"notes": ["The bands are r²SCAN's, corrected by a fit to HSE06's own levels at 63 k-points. Near the edges the fit misses a point that is left out of it by about 4 meV, on average.", "The bands have a gap of 4.67 eV, against a gap of 3.68 eV in r²SCAN with spin–orbit coupling.", "Within 0.3 eV of their top, the valence bands have maxima at the zone-boundary point k = (0.5, 0.5, 0) (one valley), at Γ (one valley), at Γ (one valley, 0.04 eV lower), at Γ (one valley, 0.09 eV lower) and further off at other points. Here k is in the reciprocal axes of the conventional cell. Valleys with a barrier of under 15 meV between them count as one.", "The highest power factor is sought among the dopings of 10¹⁷ to 10²¹ per cm³ that give the coefficient the carriers' own sign, and leave the Fermi level within 0.5 eV of the gap. At 300, 600 and 900 K it is still rising at one of those limits."]}, "run_times": {"this_property": ["r²SCAN+SOC single point with band energies, 4 runs (8 atoms, 96 k-points): from 9 s (bands at 110 k-points) to 22 s (bands at 74 k-points) on 16 vCPUs, summing to 56 s.", "r²SCAN+SOC single point with band energies, 2 runs (8 atoms, 96 k-points): 20 s (bands at 8 k-points) and 24 s (bands at 16 k-points) on 4 vCPUs (Intel Xeon).", "Gaussian-process model of a hybrid's correction to the bands, 3 runs: 2 to 3 s each on 4 vCPUs (AMD EPYC), summing to 7 s.", "HSE06+SOC single point with band energies, 2 runs (8 atoms, 54 k-points, light settings): 36 s (bands at 27 k-points) and 61 s (bands at 20 k-points) on 16 vCPUs.", "BoltzTraP2, band interpolation and Boltzmann transport (8 atoms, 9 bands, 329 irreducible k-points): 8 s on 4 vCPUs (AMD EPYC).", "BoltzTraP2, band interpolation and search for valleys (8 atoms, 9 bands, 329 irreducible k-points): 5 s on 4 vCPUs (AMD EPYC).", "Together these used 45 vCPU-minutes."]}}